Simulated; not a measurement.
{"formula": "K3Rh2IrO6", "space_group": "C2/m", "property": "relaxed structure and formation energy", "method": {"name": "r²SCAN", "program": "dft", "known_error": "On oxides and halides in our tests, it missed measured formation enthalpies by 0.07 eV per atom and volumes by 1% on average. Its competing phases and elements may have used any of our builds. Put on one zero, their energies agreed within 0.13 meV per atom in nine of ten, but about one magnetic run in fifty ended in another state."}, "notes": ["A learned potential took the relaxation's first steps, and DFT finished it. No distortion of lower symmetry was looked for, except any that an order of spins or orbitals brings, so the crystal may be unstable against one.", "The values with spin–orbit coupling rest on a further run, with no atom moved. All the others leave it out.", "The hull is built from a list of measured and predicted phases of these elements, in the same method. Most of those were relaxed by a learned potential and then loosely by DFT, which in a few left the potential's cell as it was.", "In our tests the cohesive energies of 22 transition metals missed by 0.4 eV per atom on average, and a compound carries its elements' errors in proportion.", "A label such as K1 counts that element's sites, in the structure's order.", "The formation energy is relative to bcc K, fcc Rh, fcc Ir and O₂ molecules.", "Our list of phases has no other structure of this formula, so none was compared.", "In our tests on compounds of Rh, Ir, Pd, Pt or Au with oxygen or a halogen, the gap in r²SCAN was typically 30 to 50% narrower than HSE06's, which may itself be too wide.", "With spin–orbit coupling a gap in r²SCAN is usually too narrow, so it needn't be nearer the real one than the gap without."], "values": {"formation_energy_eV_per_atom": -1.228, "energy_above_hull_meV_per_atom": 17, "cohesive_energy_eV_per_atom": 4.36, "band_gap_eV": 1.6, "gap_is_direct": false, "least_direct_gap_eV": 1.86, "density_g_per_cm3": 6.67, "volume_Å3_per_atom": 12.67, "magnetic_order": "none", "formation_energy_with_spin_orbit_eV_per_atom": -1.234, "band_gap_with_spin_orbit_eV": 1.46, "least_direct_gap_with_spin_orbit_eV": 1.67, "dimensions_of_bonding": 3, "is_polar": false, "nearest_neighbours_Å": {"Ir–O": 2.09, "Rh–O": 2.09, "K–O": 2.64}, "neighbours": {"K1": "6 O at 2.64 Å [KO₆ octahedron, angles 75 to 105°]", "K2": "6 O at 2.64 Å [KO₆ octahedron, angles 75 to 105°]", "Rh": "6 O at 2.09 Å [RhO₆ octahedron, angles 79 to 101°]", "Ir": "6 O at 2.09 Å [IrO₆ octahedron, angles 79 to 101°]", "O1": "2 Rh at 2.09 Å, 1 Ir at 2.09 Å and 3 K at 2.64 Å", "O2": "2 Rh at 2.09 Å, 1 Ir at 2.09 Å and 3 K at 2.64 Å"}, "shortest_distances_of_other_pairs_Å": {"K–K": 3.22, "Rh–Rh": 3.22, "Rh–Ir": 3.22, "K–Ir": 3.38, "K–Rh": 3.38}, "lowest_mixture_of_other_formulas": [{"formula": "KRhO2", "space_group": "R-3m", "share_of_atoms": 0.667, "formation_energy_eV_per_atom": -1.278, "structure_is_by_analogy": true}, {"formula": "K3Ir2O6", "space_group": "R-3", "share_of_atoms": 0.306, "formation_energy_eV_per_atom": -1.283}, {"formula": "Ir", "share_of_atoms": 0.028}], "energy_above_that_mixture_meV_per_atom": 17}, "structure": {"cell": {"a": 5.581, "b": 9.667, "c": 5.936, "beta": 108.26}, "sites": [["K", "2a", 0, 0, 0], ["K", "4g", 0, 0.3336, 0], ["Rh", "4h", 0, 0.1667, 0.5], ["Ir", "2d", 0, 0.5, 0.5], ["O", "4i", 0.2222, 0, 0.6675], ["O", "8j", 0.2227, 0.3332, 0.6676]], "relaxed_in": "r²SCAN", "before_relaxation": {"source": "a calculated one from the Alexandria database", "space_group": "C2/m", "cell": {"a": 5.676, "b": 9.832, "c": 5.993, "beta": 108.4}, "sites": [["K", "2a", 0, 0, 0], ["K", "4g", 0, 0.3332, 0], ["Rh", "4h", 0, 0.1667, 0.5], ["Ir", "2d", 0, 0.5, 0.5], ["O", "4i", 0.2234, 0, 0.6659], ["O", "8j", 0.2213, 0.334, 0.6659]]}}, "notes_on_the_results": {"notes": ["Through its 6 O, Rh shares edges with 3 Rh and 3 Ir. Through its 6 O, Ir shares edges with 6 Rh. That count leaves out K.", "No moments survive from a start with parallel spins.", "The band gap is indirect, from a point near k = (0.17, 0.39, 0) to a point near k = (0.69, 0, −0.23). The least direct gap lies at a point near k = (0.16, 0.59, 0.11). Here k is in the reciprocal axes of the conventional cell."]}, "run_times": {"relaxation_and_ground_state": ["The learned potential PET-MAD, first guess at the structure, which DFT may not use (12 atoms): 10 s on 4 vCPUs (AMD EPYC).", "r²SCAN single point, 3 runs (12 atoms): from 13 s (36 k-points) to 43 s (294 k-points) on 4 vCPUs (Intel Xeon), summing to 80 s.", "r²SCAN relaxation (12 atoms, 63 k-points, 5 steps): 16 s on 4 vCPUs (Intel Xeon).", "r²SCAN single point with band energies (12 atoms, 4×4×4 k-mesh, bands at 112 k-points): 11 s on 16 vCPUs (Intel Xeon).", "r²SCAN single point with band energies, 2 runs (12 atoms, 4×4×4 k-mesh): 22 s (bands at 30 k-points) and 31 s (bands at 50 k-points) on 4 vCPUs (Intel Xeon).", "r²SCAN+SOC single point with band energies, 2 runs (12 atoms, 36 k-points): 9 s (bands at 15 k-points) and 13 s (with a search for the band edges over many further k-points) on 16 vCPUs (Intel Xeon).", "Together these used 19 vCPU-minutes."]}}